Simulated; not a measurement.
{"property": "core-level binding energies and their shifts (XPS)", "surface": "bare CoSi₂(111), ending in a Si–Co–Si trilayer", "species": "HI (hydrogen iodide), adsorbed whole. Its I is bonded to 1 Co of the surface.", "structure_from": "r²SCAN+rVV10 in our DFT code relaxed it, after a search with a learned potential. It's the lowest structure found in which the adsorbate stays whole, but the search also met a lower product of a reaction. In that functional it lies at -0.45 eV from the clean slab and the free adsorbate.", "series": ["Core levels after adsorption of the hydrogen halides on bare CoSi₂(111), ending in a Si–Co–Si trilayer, changing the halogen", "Core levels after adsorption of HI on bare silicides and aluminides, changing the compound"], "slab": "The slab was cut from the bulk crystal, with 3 Si–Co–Si trilayers. The lowest is held at the bulk's places. Here its cell has 54 Si, 27 Co, I and H in all, on 1.10 nm², which makes 0.91 of the added species per nm².", "definition": "A binding energy is the energy that takes one electron out of that atom's core shell, with the other electrons relaxed and the nuclei held, as in the main line of an X-ray photoelectron spectrum (XPS). It counts from the Fermi level. For a shift from a gas, the clean face's work function is added. A shift is this line less the other, so that a positive one is a higher binding energy. Its initial-state part is the change in the depth of the shell's Kohn–Sham level without a hole, and its final-state part is the rest, which is negative where the hole is better screened. Satellites, multiplets and vibrations are left out.", "method": "Plane-wave PAW DFT in VASP 6.6.1, in r²SCAN, RPBE and PBEsol, all on that one structure, with a cutoff of 450 eV, real-space projectors, Gaussian smearing of 0.15 eV, a shifted 3×3 mesh, and the Coulomb kernel cut off across the vacuum. The PAW files are Si_GW, Co, I and H. Each energy is the difference of two self-consistent total energies, with and without the hole (ΔSCF). The hole is spherical and has no spin, and the rest of the core is frozen. The runs have no spin. The electron goes to the Fermi level. Our own classical correction, for a charge and its mirror image with the calculated dipole, takes out the repulsion of the hole's periodic images. Charges are Bader's, from critic2, and count the hole's own. They're only a rough guide to a shift, since a hole makes its atom's basin swell, and the border between two atoms of one element moves easily. So a species' gain of Bader electrons overstates what the hole draws from the slab, most of all where its atom is bonded to the surface. A bond here is a distance within about 0.4 Å of the sum of two covalent radii.", "scale": "The calculation gives only differences, so each functional is made to match one measured line of each element, which no shift depends on: I 3d5/2 at 627.56 eV in HI gas (as given by Beach, 1985); Co 2p3/2 at 778.06 eV from the Fermi level in CoTe₂ (as given by Shelke et al., 2025); Si 2p3/2 at 107.1 eV in SiH4 gas (our estimate from the 107.3 eV that Ozaki et al., 2016 give for Si 2p, which we take for the doublet's centre).", "known_errors": "Our lab check was on faces of metals, clean and with atoms or small molecules. r²SCAN missed 19 measured shifts of the substrate's own top atoms by 0.07 eV on average, or 20% of their mean size (RPBE by 0.06 eV and PBEsol by 0.06 eV), and by 0.1 at most, and had the right sign in 15 of the 15 of 0.2 eV or more. It missed 34 binding energies by 0.20 eV on average, or 0.05% (RPBE by 0.26 eV and PBEsol by 0.27 eV), and by 0.7 at most. In a change of those from one species or surface to another it missed by 0.29 eV, or 23% of the changes' mean size. That met our own marks. It had no case like this one, with such a species on this sort of substrate, so these values' errors may be larger. The scale of Co is set in a metallic crystal, and carries over to other materials less well. On such scales r²SCAN's binding energies of gases were off from measurements by -0.1 to +0.1 eV for Sn, -1.2 to -0.3 eV for Ti, -1.1 to -0.3 eV for Cr, +0.3 to +0.4 eV for Fe and +0.2 to +0.9 eV for Co (at most 0.3%), and no other element was tested. A distance between such a line and another element's has that error too, and shifts between like compounds should be surer. On the molecules by which we chose the PAW files, r²SCAN's shifts differed on average from those of all-electron PySCF, whose whole core relaxes, by 0.05 eV for I (1%; 3 molecules; 0.32 eV in the final-state part alone), 0.04 eV for Co (5%; 2 molecules; 0.17 eV in the final-state part alone) and 0.18 eV for Si (7%; 6 molecules; 0.11 eV in the final-state part alone). In tests on Al, Cu or Ru, a line moved by 0.02 eV on average and 0.07 at most with the holes twice as far apart, at the same coverage (6 holes, in PBEsol); by 0.01 eV on average and 0.02 at most with a finer k-mesh (6 holes, in PBEsol); by 0.04 eV on average and 0.14 at most with a cutoff of 600 eV and exact projectors (6 holes, in r²SCAN). At the top of a tall species the holes' distance moved one by 0.11 eV. No thicker slab of a metal was tested. No shift of a surface species from a free molecule was checked against measurements, and such a one also has the error of the face's vacuum level. The lines are for this coverage, and include the field of the species in the other cells. In three PBEsol tests outside metals, a quarter of the coverage moved a line by 0.14 to 0.37 eV, or 14 to 27% of the species' change to the vacuum level. A line also depends on its structure: bonds 0.02 Å shorter moved one molecule's Hf 4f by 0.22 eV.", "substrate": {"about": "Its own lines are of a hole in a supercell of 81 atoms of the bulk crystal, at the slab's calculated lattice. The scales' crystals have lattices of their own, so even a pure metal's line can differ a little from the one that sets its scale.", "binding_energy_eV": {"Co 2p3/2": {"r²SCAN": 778.54, "RPBE": 778.61, "PBEsol": 778.59}, "Si 2p3/2": {"r²SCAN": 99.39, "RPBE": 99.5, "PBEsol": 99.58}}, "clean_face's_work_function_eV": {"r²SCAN": 5.29, "RPBE": 5.06, "PBEsol": 5.2}, "work_function_with_the_species_in_r²SCAN_eV": 4.63}, "lines": [{"line": "I 3d5/2", "atom": "I1", "which_is": "I in HI, bonded to H, and to Co of the surface", "atoms_like_it_with_itself": 1, "bond_lengths_ang": {"H": [1.66], "surface Co": [2.6]}, "height_over_the_clean_face's_outermost_heavy_atom_ang": 2.2, "binding_energy_eV": {"r²SCAN": 620.81, "RPBE": 620.78, "PBEsol": 620.77}, "shifts": [{"from": "free HI's I bonded to H", "eV": {"r²SCAN": -1.46, "RPBE": -1.73, "PBEsol": -1.59}, "initial-state_part_in_r²SCAN_eV": 2.19, "final-state_part_in_r²SCAN_eV": -3.65}], "in_r²SCAN": {"bader_charge_without_and_with_the_hole_e": [0.19, 0.32], "species'_gain_of_bader_electrons_with_the_hole": 0.8, "correction_for_the_hole's_images_already_included_eV": -0.01}}, {"line": "Co 2p3/2", "atom": "Co2", "which_is": "surface Co bonded to 7 Si, and to I of the species", "atoms_like_it_with_itself": 1, "bond_lengths_ang": {"Si": "2.31 to 2.45", "species I": [2.6]}, "height_over_the_clean_face's_outermost_heavy_atom_ang": -0.4, "binding_energy_eV": {"r²SCAN": 778.23, "RPBE": 778.29, "PBEsol": 778.3}, "shifts": [{"from": "the substrate's own line", "eV": {"r²SCAN": -0.31, "RPBE": -0.31, "PBEsol": -0.29}, "initial-state_part_in_r²SCAN_eV": -0.11, "final-state_part_in_r²SCAN_eV": -0.2}], "in_r²SCAN": {"bader_charge_without_and_with_the_hole_e": [-0.76, -0.52], "correction_for_the_hole's_images_already_included_eV": 0.0}}], "agreement_of_the_functionals": {"shifts_whose_sign_they_agree_on": 2, "shifts_whose_sign_they_disagree_on": 0, "their_mean_span": "0.14 eV, or 16% of the shifts' mean size"}, "clean_face's_top_atoms'_binding_energies_in_r²SCAN_eV": ["Co bonded to 7 Si, 0.7 Å deep: 778.24"], "structure": {"about": "In Å, with z along the outward normal. The atoms with lines are numbered, and the rest of the species and the slab's nearest atoms follow.", "cell_ang": [[11.259, 0.0, 0.0], [-5.629, 9.75, 0.0], [0.0, 0.0, 21.0]], "atoms": ["I1 0.00 0.00 0.00", "Co2 -0.09 0.05 -2.60", "H -1.40 0.80 0.40", "Si -0.08 2.34 -2.25", "Si -2.06 -1.10 -2.24", "Si 1.90 -1.10 -2.23", "Si -1.94 1.12 -3.61", "Si 1.79 1.11 -3.60", "Si -0.07 -2.11 -3.60", "Si -0.08 0.04 -5.05"]}, "run_times": ["the ground state of a slab in VASP, in PBEsol and then RPBE and then r²SCAN (83 atoms): 1,762 s on 16 vCPUs (AMD EPYC).", "a core hole of a slab in VASP, in PBEsol and then RPBE and then r²SCAN, 2 runs (83 atoms): 2,085 to 2,581 s each on 16 vCPUs (AMD EPYC)."]}